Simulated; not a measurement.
{"compound": "C10H20ClN2Sb", "formula": "C10H20ClN2Sb", "g_per_mol": 325.5, "smiles": "CC(C)(C)[N]1C=C[N](C(C)(C)C)[Sb]1[Cl]", "crystal": "The start is a measured structure (at 123 K, Gudat et al., 2004, doi:10.1039/b409657f; COD 7111438). As it's used here, it's in Pbca and is made of molecules, with 8 C10H20ClN2Sb in a primitive cell.", "method": "Plane-wave PAW DFT in VASP 6.6.1, at 520 eV, without spin–orbit coupling. rev-vdW-DF2 relaxed the crystal, with its cell and in its starting symmetry unless a mode at Γ proved clearly unstable, and the free molecule. r²SCAN-D4, r²SCAN+rVV10 and, in all but the dearest crystals, PBE0-D4 are single points on those structures. The compound is taken to stay this crystal and to evaporate whole: melting, other crystal forms, the loss of a ligand and decomposition weren't calculated, so a value doesn't show that it can be sublimed. Each molecule is in a cube that keeps it over 9 Å from its images, with a dipole correction. The crystal's k-mesh is 2×2×1 for its energies, in a primitive cell of 10.9×11.5×21.0 Å, and repeats over at least 10.5 Å for its relaxation. PBE0's exact exchange is cut off at 7 Å in both phases. No larger or smaller molecule was tried in the vapour. Every method shares rev-vdW-DF2's harmonic vibrations. The crystal has no thermal expansion or disorder, which overstates the entropy of sublimation and the pressure. The gas is ideal, with one conformer and any mirror image. Above its melting point the real pressure is the liquid's, which is lower. The vibrations come from finite differences, of 0.007 Å in the gas and 0.007 Å in the crystal, in a cell of 272 atoms at one k-point, with Phonopy and no dipole–dipole correction. Imaginary modes count as real, and none as under 8 cm⁻¹. By our own approximation, each group that can turn has a weak further spring, so that its entropy tends to a free rotor's and doesn't grow without limit.", "known_errors": ["In a check against measurements, rev-vdW-DF2 met our marks for enthalpies and temperatures, but missed our mark for changes between like compounds. They're mostly halides, carbonyls, cyclopentadienyls and β-diketonates, with no amide or alkoxide. Some vibrations, single points and gases' shapes were redone after its first scores.", "On 69 measured crystals the enthalpy's mean error was 13% in rev-vdW-DF2, 13% in r²SCAN-D4, 19% in r²SCAN+rVV10 and 11% in PBE0-D4, with biases of +8%, +3%, +17% and +3%. Part of that is the measurements', as two of one compound differ by 13% on average, in the 39 that have several. In rev-vdW-DF2 the change between 92 like pairs was off by 14 kJ/mol (81% of its mean size), with the right sign in 40 of the 53 changes of 10 kJ/mol or more.", "On 29, the kelvins at which a measured pressure is reached were off by 8%, 12%, 8% and 12%, in that order of methods, and the pressures by a mean 1.0, 1.6, 1.0 and 1.7 powers of ten. For the 16 metal-organics, hypothetical packings included, log10 of the calculated pressure over the measured one averaged +1.2, +1.9, +0.1 and +2.4, and 9 M(acac)3's entropies of sublimation were 12 to 20% too high, which r²SCAN+rVV10's high enthalpies offset.", "Hypothetical packings were off by 24% in 25 enthalpies and 15% in 6 temperatures, in rev-vdW-DF2. The worst temperature, ZrBr4's, was off by -44%.", "A second DFT program, our DFT code, repeated 44 early crystals' static energies on the same structures. It differed by a mean 1.5% in r²SCAN+rVV10, but was always lower in rev-vdW-DF2: by 4 to 7% for compounds with carbon, and by up to 18% for halides.", "In small crystals, 680 eV (six tested) or finer grids (five) moved the static energies by 0.6% at most. Another 3 Å on the least vacuum and the mesh's least repeat (eleven) moved them by up to 0.3%, or 2% in SbI3. A larger cell for the vibrations moved six crystals' entropies by up to 1.6%, and their lowest optical modes by up to 7%, but in 39 whose first cell had forces of over 0.04 eV/Å it moved the entropy by up to 6%, and in 17 of those a low mode by 10 to 58%. ", "For a random 30 early molecules of over 35 atoms, a longer search of the gas's shapes, from another seed, gained at most 0.6 kJ/mol (0.3% of the static energy). "], "spin": {"net_unpaired_electrons": "0", "about": "No other spin of the crystal's own molecule was calculated."}, "sublimation": [{"change": "C10H20ClN2Sb, crystal → C10H20ClN2Sb, gas", "static_energy_kJ_per_mol": {"rev-vdW-DF2": 117.0, "r²SCAN-D4": 104.4, "r²SCAN+rVV10": 117.7, "PBE0-D4": 102.0, "range": "15.7 kJ/mol, 14% of their mean size"}, "enthalpy_at_298_K_kJ_per_mol": {"rev-vdW-DF2": 111.5, "r²SCAN-D4": 98.9, "r²SCAN+rVV10": 112.1, "PBE0-D4": 96.5, "range": "15.6 kJ/mol, 15% of their mean size"}, "entropy_at_298_K_and_1_bar_J_per_mol_K": 213, "zero_point_change_kJ_per_mol": -3.9}], "vapour_pressure_over_the_crystal": {"°C": [25, 100, 150, 200], "log10_Pa": {"r²SCAN-D4": [-1.2, 3.9, 5.1], "r²SCAN+rVV10": [-3.5, 0.4, 2.2], "PBE0-D4": [-0.8, 2.6, 4.2, 5.4]}, "K_at_which_it_is_133_Pa_(1_Torr)": {"rev-vdW-DF2": 417, "r²SCAN-D4": 370, "r²SCAN+rVV10": 420, "PBE0-D4": 361, "range": "59 K, 15% of their mean size"}}, "parts_of_the_first_static_energy_kJ_per_mol": {"parting_the_rigid_molecules_in_rev-vdW-DF2": 128.3, "their_relaxing_in_the_gas_in_rev-vdW-DF2": -11.3, "the_D4_term_of_r²SCAN-D4": 60.8, "the_D4_term_of_PBE0-D4": 101.3}, "in_rev-vdW-DF2": {"mean_bonds_Å": {"measured": {"Sb–Cl": 2.646, "Sb–N": 1.999}, "relaxed_crystal": {"Sb–Cl": 2.758, "Sb–N": 2.042}, "gas": {"Sb–Cl": 2.559, "Sb–N": 2.048}}, "crystal": {"density_g_per_cm3": 1.647, "short_contacts_between_molecules_Å": {"Sb···Cl": 3.75, "Sb···H": 3.32, "Cl···H": 2.76}, "lowest_optical_modes_at_Γ_cm-1": "10 18 20 25 26 27 27 28 29 31 31 33", "space_group": "Pbca", "hall_symbol": "-P 2ac 2ab", "cell_Å_and_degrees": [10.907, 20.969, 11.477, 90.0, 90.0, 90.0], "fractional_sites": "Sb 0.4150 0.6493 0.7590; Cl 0.6170 0.6479 0.9036; N 0.3299 0.7295 0.8194; N 0.2917 0.6094 0.8714; C 0.2459 0.7170 0.9064; C 0.2253 0.6544 0.9322; C 0.2594 0.8388 0.7747; C 0.4492 0.8201 0.8944; C 0.4459 0.7933 0.6804; C 0.3728 0.5043 0.8230; C 0.3252 0.5323 0.0299; C 0.1537 0.5164 0.8851; C 0.3707 0.7953 0.7928; C 0.2851 0.5410 0.9026; H 0.2008 0.7562 0.9521; H 0.1608 0.6391 0.9991; H 0.2052 0.8439 0.8551; H 0.2005 0.8199 0.7050; H 0.2918 0.8865 0.7490; H 0.3935 0.8244 0.9742; H 0.4864 0.8677 0.8733; H 0.5256 0.7870 0.9116; H 0.3899 0.7759 0.6070; H 0.5282 0.7629 0.6899; H 0.4787 0.8413 0.6571; H 0.3465 0.5096 0.7306; H 0.4676 0.5214 0.8352; H 0.3715 0.4532 0.8450; H 0.2607 0.5562 0.0894; H 0.4167 0.5534 0.0426; H 0.3287 0.4812 0.0524; H 0.1264 0.5215 0.7931; H 0.0877 0.5429 0.9394; H 0.1485 0.4656 0.9097"}, "gas": {"C10H20ClN2Sb": {"search": "The learned potential OrbMol-v2 relaxed 16 shaken starts, with any groups turned, and no other isomer tried. DFT relaxed the shape that it has in the crystal's start, and the potential's lowest. They ended within 0.3 kJ/mol.", "dipole_D": 3.68, "symmetry_within_0.3_Å": {"symmetry_number": 1}, "lowest_modes_cm-1": "44 45 52 53 83 121 134 182 204 215 220 235", "structure_Å": "Sb -0.657 0.030 0.572; Cl 0.777 2.009 1.331; N 0.797 -1.352 0.160; N -0.542 0.240 -1.462; C 1.218 -1.283 -1.161; C 0.529 -0.464 -1.996; C 1.762 -3.530 0.793; C 2.998 -1.376 1.285; C 0.902 -1.951 2.529; C -2.336 1.901 -1.396; C -0.191 2.417 -2.580; C -1.802 0.710 -3.527; C 1.618 -2.049 1.178; C -1.205 1.310 -2.244; H 2.061 -1.888 -1.491; H 0.774 -0.357 -3.051; H 2.284 -3.650 -0.168; H 0.772 -4.003 0.708; H 2.344 -4.064 1.559; H 3.543 -1.440 0.332; H 3.605 -1.871 2.060; H 2.884 -0.313 1.545; H -0.104 -2.397 2.477; H 0.822 -0.902 2.862; H 1.472 -2.492 3.298; H -3.065 1.125 -1.111; H -1.940 2.383 -0.485; H -2.870 2.674 -1.966; H 0.630 2.026 -3.200; H 0.243 2.828 -1.656; H -0.682 3.230 -3.137; H -2.519 -0.087 -3.281; H -1.023 0.284 -4.176; H -2.325 1.491 -4.100"}}}, "doubts": ["Some of these results are doubtful; see the notes after them."], "notes_on_the_results": {"doubts": ["In the relaxed crystal Sb–Cl is over 4% from the measured length, so the spin, the functional or the measured structure may be wrong.", "In the gas Sb–Cl is over 6% from the crystal's length, so the molecule's own bonding changes as it leaves."]}, "run_times": ["r²SCAN single point on a molecule, to choose its spin, in VASP (34 atoms): 38 s on 16 vCPUs (AMD EPYC).", "rev-vdW-DF2 relaxation of a crystal and its cell in VASP (272 atoms): 725 s on 32 vCPUs (AMD EPYC).", "rev-vdW-DF2 force constants of a crystal by finite differences in VASP, 9 runs (272 atoms): 2,127 to 3,359 s each on 32 vCPUs (AMD EPYC, Intel Xeon).", "phonons and free energies from the force constants, in Phonopy (272 atoms): 17 s on 4 vCPUs (AMD EPYC).", "single points on a crystal, up to r²SCAN+rVV10, in VASP (272 atoms): 866 s on 32 vCPUs (AMD EPYC).", "single points on a crystal, up to PBE0, in VASP (272 atoms): 6,447 s on 32 vCPUs (AMD EPYC).", "rev-vdW-DF2 single point on a molecule in its crystal's shape, in VASP (34 atoms): 147 s on 16 vCPUs (Intel Xeon).", "a search of a molecule's shapes, with the learned potential OrbMol-v2 (34 atoms): 28 s on 8 vCPUs (AMD EPYC).", "rev-vdW-DF2 relaxation of a molecule in VASP, 2 runs (34 atoms): 291 to 333 s each on 16 vCPUs (AMD EPYC).", "rev-vdW-DF2 force constants of a molecule by finite differences in VASP, 3 runs (34 atoms): 1,161 to 2,257 s each on 16 vCPUs (AMD EPYC).", "single points on a molecule, up to r²SCAN+rVV10, in VASP (34 atoms): 340 s on 16 vCPUs (AMD EPYC).", "single points on a molecule, up to PBE0, in VASP (34 atoms): 341 s on 16 vCPUs (AMD EPYC)."]}